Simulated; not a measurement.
{"formula": "Ti3VIr", "space_group": "Pm-3m", "property": "magnetic ground state among collinear orders", "method": {"name": "r²SCAN", "program": "dft", "known_error": "On metals of V to Ni other than oxides and halides in our tests, it told rightly whether a magnet has a net moment or is an antiferromagnet in 82 of 96, made strong magnets' net moments 14% too large on average, and gave moments to 13 of 22 that have no magnetic order. Its competing phases and elements may have used any of our builds. Put on one zero, their energies agreed within 0.13 meV per atom in nine of ten, but about one magnetic run in fifty ended in another state."}, "notes": ["The moments are spins alone, and a site's is that within a sphere whose radius is about 0.4 of its atom's shortest bond.", "A label such as Ti1 counts that element's sites, in the structure's order.", "The values with spin–orbit coupling rest on a further run, with no atom moved and the spins started along c. All the others leave it out.", "Moments that are too large can reverse the polarisation's sign, as they do in iron.", "In our tests r²SCAN made most magnetic metals' net moments too large, a few by over half. A weak moment can be several times too large, and even a large one may not be real."], "caution": "Some of these results are doubtful; see the notes after them.", "structure": {"cell": {"a": 6.228}, "sites": [["Ti", "1a", 0, 0, 0], ["Ti", "8g", 0.2599, 0.2599, 0.2599], ["V", "3d", 0.5, 0, 0], ["Ir", "3c", 0, 0.5, 0.5]], "relaxed_in": "r²SCAN", "starting_structure": "a calculated one from the Alexandria database"}, "values": {"magnetic_order": "ferrimagnetic", "kind_of_order_is_decided_in_this_method": true, "net_moment_μB_per_formula_unit": 1.33, "magnetisation_T": 0.19, "site_moments_μB": {"Ti1": -1.09, "Ti2": -0.14, "V": 1.89, "Ir": 0.06}, "spin_polarisation_at_fermi_level_percent": -40, "with_spin_orbit": {"sizes_of_spin_moments_μB": {"Ti": {"from": 0.14, "to": 1.09}, "V": 1.89}, "net_spin_moment_μB_per_formula_unit": 1.3}, "without_it_on_the_same_k_points": {"sizes_of_spin_moments_μB": {"Ti": {"from": 0.14, "to": 1.09}, "V": 1.89}, "net_spin_moment_μB_per_formula_unit": 1.32}, "list_of_orders": [{"order": "the ground state's order (spins opposed in all of the Ti1–V pairs at 3.11 Å)", "energy_meV_per_magnetic_atom": 0}, {"order": "spins opposed in half of the Ti1–V pairs at 3.11 Å (0.2 μB on Ti)", "energy_meV_per_magnetic_atom": 97}, {"order": "spins opposed in 2/3 of the Ti1–V pairs at 3.11 Å (0.8 μB on Ti)", "energy_meV_per_magnetic_atom": 112}, {"order": "no moments", "energy_meV_per_magnetic_atom": 262}]}, "ground_state": {"method": "r²SCAN", "program": "dft", "energy_above_hull_meV_per_atom": 46}, "notes_on_the_results": {"notes": ["By their coarse meshes of k-points, the list's energies can be several meV off.", "The polarisation is averaged over about 0.1 eV, and is negative since it favours the minority spin.", "Spins are opposed in all of the Ti1–V pairs at 3.11 Å and in none of the V–V pairs at 4.40 Å.", "This is the lowest state found from six collinear starts. The list's distances and energies, per magnetic atom, are from rougher runs with fewer k-points, on the structure relaxed from parallel spins. Some spins of a parallel start turned over by themselves, so there is no relaxed parallel state to compare with. The atoms that count as magnetic here are 1/9 of the Ti and all of the V."]}}